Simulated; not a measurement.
{"reaction": "Si(nPr)(OMe)3 + H2O → Si(OH)(OMe)3 + C3H8", "what": "Exchange of nPr in trimethoxy(propyl)silane with H2O, in the gas", "ligands": {"nPr": "propyl", "OMe": "methoxo", "OH": "hydroxo"}, "about": "Each species is calculated as one uncharged molecule in vacuum, in its lowest form found, whatever its form in a real solid, liquid or vapour. Molecules are chosen to fill series, and some have never been made.", "series": ["Exchange of X in Si(OMe)3X with H2O, in the gas", "Exchange of nPr in Si(nPr)(OMe)3 with a co-reactant, in the gas"], "method": {"program": "The DFT code, in Gaussian basis sets, with all electrons and scalar relativity (X2C).", "structures": "Shapes, conformers and spins were searched with the learned potential OrbMol-v2. The lowest few of each spin were then relaxed in PBE0-D3(BJ), which also gave the harmonic vibrations. That used x2c-TZVPPall on C and H, and the energies' basis on other atoms.", "energies": "Single points on those structures, each with a search for lower electronic states, in x2c-TZVPPall (quadruple zeta from K on) with added diffuse functions, and with no counterpoise correction. Open shells are unrestricted, and so is a singlet where that lowers it. Each species has the spin that is lowest in ωB97M-V, which is the main method. ωB97M(2) is a double hybrid.", "CCSD(T)": "On restricted Hartree–Fock orbitals, in x2c-TZVPPall, plus MP2's change on going to x2c-QZVPPall with added diffuse functions. Hf to Hg instead have cc-pwCVTZ-PP and cc-pwCVQZ-PP, with core potentials. The valence is correlated, with any shells just under it, and the rest is frozen. It isn't extrapolated to a complete basis.", "thermal_terms": "An ideal gas at 1 bar, of rigid rotors with PBE0-D3(BJ)'s unscaled harmonic vibrations. The entropy of modes under about 100 cm⁻¹ is damped by Grimme's formula. Only one conformer counts, so entropies and free energies of floppy molecules are rough. All the methods share these terms, and the spin–orbit shift.", "charges_and_bond_orders": "Intrinsic charges and spin populations come from the DFT code's own form of intrinsic atomic orbitals, and bond orders are Wiberg–Mayer indices in similar orbitals.", "spin_orbit_coupling": "Only degenerate radicals' first-order lowering is counted, from their PBE0 orbitals, or for a free atom from the DFT code's built-in PBE atom."}, "check_against_measurements": "On 30 measured exchange enthalpies (nearly all the mean, per ligand, of replacing all of a centre's halides, methyls or hydrides with HF or water), ωB97M-V is off by a mean of 5 kJ/mol (11%), and passes the marks that were set beforehand. Its changes between like molecules are 19% off, and 58 of the 58 clear ones have the right sign. The other methods' mean errors are PBE0-D3(BJ) 15% on 32, r²SCAN-D4 10% on 32, ωB97M(2) 9.7%, CCSD(T) 7.6%. Cases that the two ωB97M functionals were probably fitted to don't count for those.", "check_of_the_search": "Of 139 random reactions that were searched again, with 2.5 times the effort and other random starts, 0 of 263 species and 2 of 32 saddles came out over 4 kJ/mol lower. The largest fall in a barrier was 41 kJ/mol (13%). The reaction enthalpies moved by a mean of 0.1 kJ/mol (0.04%). That leaves out 1 whose repeat hadn't ended.", "products_less_reactants": {"enthalpy_at_298_K_kJ_per_mol": {"ωB97M-V": -111.1, "PBE0-D3(BJ)": -105.3, "r²SCAN-D4": -115.4, "ωB97M(2)": -111.8, "CCSD(T)": -113.8}, "agreement": "The 5 values agree on its sign. They span 10 kJ/mol, or 9% of ωB97M-V's.", "its_parts_kJ_per_mol": {"ωB97M-V electronic energy": -113.3, "spin–orbit shift": 0.0, "PBE0-D3(BJ) zero-point energy": 6.5, "heating to 298 K": -4.3}, "PBE0-D3(BJ)_entropy_at_298_K_J_per_mol_K": 15, "ωB97M-V_Gibbs_energy_at_1_bar_kJ_per_mol": {"298 K": -116, "500 K": -121, "700 K": -126}, "D3(BJ)_dispersion's_part_of_PBE0's_value_kJ_per_mol": 8.6}, "barrier": {"path": "One step, in the reactant's spin, in which one molecule of the co-reactant binds to the centre, and passes a hydrogen to the leaving ligand's donor atom. No other mechanism was searched, and one may be faster. Any complex of the two reactants isn't calculated here. Where a Lewis acid meets a base such as NH3 or H2O, the barrier from their complex can be higher by 100 kJ/mol or more.", "search": "It's the lowest found in 48 tries with the learned potential OrbMol-v2, refined in PBE0-D3(BJ). Only the potential's own saddle, which lies close by, was followed downhill to both sides.", "check_against_measurements": "This kind of step is unchecked, as the check had no such case. A check on 9 measured activation energies (of β-hydride elimination from alkyls of B, Al and Ga, and of the decay of SiH4, Si2H6 and GeH4) missed its marks, as only 5 gave a saddle in PBE0. With ωB97M-V added for such saddles, 9 of the same cases give one, and ωB97M-V is off by a mean of 10 kJ/mol (6.3%), and most on Si2H6, whose saddle lies under its products. Its changes between like molecules are 83% off, and too few are clear for a verdict.", "from_the_separate_reactants_to_the_saddle_without_tunnelling": {"enthalpy_at_298_K_kJ_per_mol": {"ωB97M-V": 162.7, "PBE0-D3(BJ)": 155.1, "r²SCAN-D4": 144.9, "ωB97M(2)": 169.4, "CCSD(T)": 170.3}, "agreement": "The 5 values agree on its sign. They span 25 kJ/mol, or 16% of ωB97M-V's.", "its_parts_kJ_per_mol": {"ωB97M-V electronic energy": 169.1, "spin–orbit shift": 0.0, "PBE0-D3(BJ) zero-point energy": 1.9, "heating to 298 K": -8.4}, "PBE0-D3(BJ)_entropy_at_298_K_J_per_mol_K": -185, "ωB97M-V_Gibbs_energy_at_1_bar_kJ_per_mol": {"298 K": 218, "500 K": 253, "700 K": 288}, "D3(BJ)_dispersion's_part_of_PBE0's_value_kJ_per_mol": -13.6}, "saddle_in_PBE0-D3(BJ)": {"imaginary_wavenumber_cm⁻¹": 1236, "breaking": [{"bond": "O–H", "length_Å": 1.251, "order": 0.35}, {"bond": "Si–C", "length_Å": 2.173, "order": 0.37}], "forming": [{"bond": "C–H", "length_Å": 1.353, "order": 0.4}, {"bond": "Si–O", "length_Å": 1.871, "order": 0.43}], "moving_hydrogen's_intrinsic_charge_e": 0.31, "centre's_intrinsic_charge_e": 1.72, "atoms_Å": "Si 0.000 0.000 0.000; C 2.944 -0.712 -2.025; C 2.578 -1.464 -0.755; C 2.077 -0.539 0.346; H 2.072 -0.205 -2.444; H 3.334 -1.388 -2.788; H 3.710 0.044 -1.832; H 1.809 -2.205 -0.979; H 3.451 -2.019 -0.396; H 1.795 -1.071 1.258; H 2.913 0.095 0.687; C -0.988 1.609 1.994; O -0.813 0.358 1.375; H -1.685 1.471 2.822; H -1.403 2.348 1.305; H -0.046 2.000 2.384; C -1.281 -0.517 -2.353; O -0.518 0.341 -1.532; H -2.185 -0.859 -1.847; H -1.562 0.047 -3.244; H -0.705 -1.395 -2.651; C -0.401 -2.504 1.036; O -0.371 -1.623 -0.048; H 0.604 -2.873 1.281; H -1.011 -3.368 0.764; H -0.829 -2.038 1.927; O 0.853 1.664 -0.069; H 1.648 0.703 0.023; H 0.758 2.008 -0.962"}}, "rates": {"method": "Transition-state theory for this one path, with no tunnelling or recrossing, for a free precursor molecule in 100 Pa of the co-reactant. It's capped where the step or its reverse would outrun the collisions of hard spheres 5 Å across. Where the two bind by over about 90 kJ/mol, most of the precursor can be held as their complex, and reacts more slowly than this. It's the forward rate alone, in the high-pressure limit, so a small molecule at a reactor's pressure can be far slower, and a surface far faster. The rates aren't checked against measurements, and an error of 10 kJ/mol changes one 8-fold at 300 °C. The methods share their entropies, whose error can be tenfold too, and isn't in the spread.", "200 °C": {"log10_of_the_rate_per_s": {"ωB97M-V": -17.5, "PBE0-D3(BJ)": -16.6, "r²SCAN-D4": -15.5, "ωB97M(2)": -18.2, "CCSD(T)": -18.3}, "spread_across_methods_in_powers_of_ten": 2.8, "in_ωB97M-V": {"set_by": "the saddle", "ΔH_kJ_per_mol": 162, "log10_of_the_prefactor_of_exp(−ΔH/RT)_per_s": 0.4}}, "300 °C": {"log10_of_the_rate_per_s": {"ωB97M-V": -14.2, "PBE0-D3(BJ)": -13.5, "r²SCAN-D4": -12.6, "ωB97M(2)": -14.8, "CCSD(T)": -14.9}, "spread_across_methods_in_powers_of_ten": 2.3, "in_ωB97M-V": {"set_by": "the saddle", "ΔH_kJ_per_mol": 163, "log10_of_the_prefactor_of_exp(−ΔH/RT)_per_s": 0.6}}, "400 °C": {"log10_of_the_rate_per_s": {"ωB97M-V": -11.8, "PBE0-D3(BJ)": -11.3, "r²SCAN-D4": -10.5, "ωB97M(2)": -12.4, "CCSD(T)": -12.4}, "spread_across_methods_in_powers_of_ten": 2.0, "in_ωB97M-V": {"set_by": "the saddle", "ΔH_kJ_per_mol": 163, "log10_of_the_prefactor_of_exp(−ΔH/RT)_per_s": 0.8}}}, "species": [{"species": "Si(nPr)(OMe)3", "name": "trimethoxy(propyl)silane", "formula": "C6H16O3Si", "spin": "singlet", "starts_relaxed": {"by the learned potential": 40, "by DFT, until clearly higher": 3}, "in_PBE0-D3(BJ)": {"bonds_to_the_centre": [{"ligand": "nPr", "count": 1, "distances_Å": {"Si–C": 1.853}, "bond_order": 0.82, "relaxed_force_constant_N_per_m": 302, "ligand's_intrinsic_charge_e": -0.31}, {"ligand": "OMe", "count": 2, "distances_Å": {"Si–O": 1.631}, "bond_order": 0.78, "relaxed_force_constant_N_per_m": 480, "ligand's_intrinsic_charge_e": -0.46}, {"ligand": "OMe", "count": 1, "distances_Å": {"Si–O": 1.642}, "bond_order": 0.75, "relaxed_force_constant_N_per_m": 454, "ligand's_intrinsic_charge_e": -0.47}], "angles_degrees": {"C–Si–O": [107, 112, 113], "O–Si–O": [105, 108, 112]}, "centre's_charge_e": {"intrinsic": 1.69, "Bader": 3.17}, "dipole_moment_D": 0.99, "highest_filled_level_eV": -7.83, "orbital_gap_eV": 7.65, "zero_point_energy_kJ_per_mol": 585.2, "entropy_at_298_K_J_per_mol_K": 517, "strongest_harmonic_infrared_bands_[cm⁻¹,km/mol]": [[839, 123], [1147, 555], [1216, 248], [3017, 122], [3116, 145]], "atoms_Å": "Si 0.000 0.000 0.000; C 4.178 0.383 -0.481; C 2.714 0.771 -0.366; C 1.799 -0.428 -0.126; H 4.525 -0.109 0.431; H 4.814 1.254 -0.653; H 4.335 -0.314 -1.309; H 2.585 1.490 0.448; H 2.400 1.292 -1.276; H 1.918 -1.161 -0.934; H 2.101 -0.948 0.791; C -1.366 1.687 1.576; O -0.157 1.042 1.245; H -1.203 2.275 2.479; H -2.166 0.965 1.768; H -1.687 2.355 0.772; C -0.850 0.081 -2.552; O -0.588 0.735 -1.334; H -1.517 -0.774 -2.410; H -1.328 0.792 -3.227; H 0.074 -0.271 -3.024; C -0.758 -2.255 1.255; O -0.931 -1.337 0.202; H 0.168 -2.827 1.139; H -1.596 -2.953 1.243; H -0.737 -1.755 2.229"}}, {"species": "H2O", "name": "water", "formula": "H2O", "smiles": "O", "spin": "singlet"}, {"species": "Si(OH)(OMe)3", "name": "hydroxytrimethoxysilane", "formula": "C3H10O4Si", "spin": "singlet", "starts_relaxed": {"by the learned potential": 32, "by DFT, until clearly higher": 2}, "in_PBE0-D3(BJ)": {"bonds_to_the_centre": [{"ligand": "OH", "count": 1, "distances_Å": {"Si–O": 1.632}, "bond_order": 0.78, "relaxed_force_constant_N_per_m": 491, "ligand's_intrinsic_charge_e": -0.46}, {"ligand": "OMe", "count": 3, "distances_Å": {"Si–O": 1.623}, "bond_order": 0.77, "relaxed_force_constant_N_per_m": 499, "ligand's_intrinsic_charge_e": -0.46}], "angles_degrees": {"O–Si–O": [107, 115]}, "centre's_charge_e": {"intrinsic": 1.83, "Bader": 3.27}, "dipole_moment_D": 0.33, "highest_filled_level_eV": -8.17, "orbital_gap_eV": 7.97, "zero_point_energy_kJ_per_mol": 376.7, "entropy_at_298_K_J_per_mol_K": 452, "strongest_harmonic_infrared_bands_[cm⁻¹,km/mol]": [[800, 160], [899, 223], [1152, 604], [1220, 322], [3030, 179]], "atoms_Å": "Si 0.000 0.000 0.000; O 1.229 -0.260 -1.042; H 1.077 -0.899 -1.736; C -0.904 2.434 -0.679; O -1.122 1.049 -0.523; H -0.558 2.886 0.254; H -1.849 2.895 -0.967; H -0.165 2.632 -1.461; C -1.950 -1.578 0.938; O -0.744 -1.428 0.221; H -2.234 -2.629 0.907; H -2.749 -0.980 0.493; H -1.830 -1.279 1.984; C 1.769 0.111 2.014; O 0.645 0.642 1.346; H 2.025 0.784 2.833; H 2.626 0.029 1.341; H 1.552 -0.877 2.429"}}, {"species": "C3H8", "name": "propane", "formula": "C3H8", "smiles": "CCC", "spin": "singlet"}], "run_times": ["search over shapes, conformers and spins, with the learned potential OrbMol-v2, 4 runs (3 to 26 atoms): 13 to 84 s each on 4 vCPUs (AMD EPYC, Intel Xeon).", "PBE0-D3(BJ) relaxations and vibrations, in the DFT code, 2 runs (18 to 26 atoms): 52 to 113 s each on 8 vCPUs (AMD EPYC).", "single points in four functionals, with PBE0's charges and bond orders, in the DFT code, 2 runs (18 to 26 atoms): 54 to 95 s each on 8 vCPUs (AMD EPYC).", "PBE0-D3(BJ) relaxations and vibrations, in the DFT code, 2 runs (3 to 11 atoms): 7 to 12 s each on 4 vCPUs (AMD EPYC).", "single points in four functionals, with PBE0's charges and bond orders, in the DFT code, 2 runs (3 to 11 atoms): 13 to 34 s each on 4 vCPUs (AMD EPYC).", "CCSD(T) in a triple-zeta basis, and MP2 in a quadruple-zeta one, in the DFT code, 2 runs (26 to 29 atoms): 24 to 41 s each on one H200.", "CCSD(T) in a triple-zeta basis, and MP2 in a quadruple-zeta one, in the DFT code (3 atoms): 3 s on 4 vCPUs (AMD EPYC).", "CCSD(T) in a triple-zeta basis, and MP2 in a quadruple-zeta one, in the DFT code (18 atoms): 167 s on 16 vCPUs (AMD EPYC).", "CCSD(T) in a triple-zeta basis, and MP2 in a quadruple-zeta one, in the DFT code (11 atoms): 12 s on 8 vCPUs (AMD EPYC).", "search for the saddle point, with the learned potential OrbMol-v2 (29 atoms): 1,084 s on 4 vCPUs (AMD EPYC).", "PBE0-D3(BJ) saddle search and vibrations, in the DFT code (29 atoms): 79 s on 16 vCPUs (AMD EPYC).", "single points in four functionals, with PBE0's charges and bond orders, in the DFT code (29 atoms): 89 s on 16 vCPUs (AMD EPYC)."]}